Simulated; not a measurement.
{"formula": "LaOF", "space_group": "R-3m", "property": "point defect", "of": {"defect": "Cl on O's site"}, "method": {"name": "HSE06 supercell at one k-point, with the atoms held where r²SCAN left them after a search in PBEsol, and corrected for its size", "program": "VASP 6.6.1, with our DFT code for the band gap and the permittivities, and pydefect 0.10.1 for the correction"}, "notes": ["Charges from +1 to −1 were calculated, in a supercell of 66 atoms whose images lie 10.7 Å apart. There, at one mean-value k-point, away from Γ, VASP relaxed ten defect structures with PBEsol, and then, with r²SCAN, the best at each charge that the defect held. A relaxation stops, often at its first step in the second functional, once it is predicted to gain under 4 meV more in the first or 8 meV in the second, and that gain is counted. One that runs out of steps may have up to 50 meV left. The size correction (after Kumagai and Oba) uses a static permittivity of 12.7 to 14.7 by axis.", "Only the nearest neighbours are listed, so longer bonds may be left out.", "The remaining notes are on the crystal's structure and ground state.", "The gap in r²SCAN is typically 20 to 30% too narrow, by our tests."], "caution": "Some of these results are doubtful; see the notes after them.", "values": {"host_band_gap_eV": 5.85, "stable_charges": null, "transition_levels": [{"charges": "+1/-1", "above_valence_band_eV": null, "below_conduction_band_eV": null}]}, "structure": {"cell": {"a": 4.049, "c": 20.224}, "sites": [["La", "6c", 0, 0, 0.2419], ["O", "6c", 0, 0, 0.1228], ["F", "6c", 0, 0, 0.3706]], "relaxed_in": "r²SCAN", "starting_structure": "a calculated one from the Materials Project"}, "ground_state": {"method": "r²SCAN", "program": "our DFT code", "energy_above_hull_meV_per_atom": 0, "magnetic_order": "none"}, "notes_on_the_results": {"notes": ["VASP then ran HSE06 on two of the defect's structures and on the perfect cell, with the atoms held. Those are the states that were stable in r²SCAN or might become so, and the hybrid hasn't tested any other charge. The valence-band top is the perfect cell's highest level, moved by r²SCAN's step from its k-point to the true top, and the gap of 5.9 eV is HSE06's by our DFT code.", "As the Fermi level rises through the gap, the defect's charge seems to go from +1 to −1. (+1/−1) isn't settled: at a charge of 0, not every starting structure settled in the search for a distortion that traps its electron. Whatever that state's energy, the charges +1 and −1 cross 5.32 eV above the valence-band top and 0.53 eV below the conduction-band bottom, so the donor level is at least that deep. The charge of −1 may not be stable at all, since the state at a charge of 0 may lie lower.", "Counting from the valence-band top, the study from r²SCAN's energies, in the same gap, has (+1/−1) unsettled at 5.17 eV. Not all of that study's levels are settled.", "At a charge of +1, it has 4 La at 2.70 to 2.79 Å, 3 F at 2.85 Å and 3 O at 3.03 Å, where O had 4 La at 2.42 Å, 3 F at 2.91 Å and 3 O at 2.93 Å. At a charge of −1, it has 4 La at 2.64 to 2.80 Å, 3 F at 2.78 to 2.92 Å and 1 O at 3.02 Å, where O had 4 La at 2.42 Å, 3 F at 2.91 Å and 3 O at 2.93 Å (of which 2 O are now 3.25 Å away), and lies 0.3 Å off the site.", "Much of the conduction-band bottom lies on La, whose 4f levels r²SCAN misplaces, so the defect's levels are less sure than usual. Not every starting structure settled in the search for a distortion that traps an electron at a charge of +1, so a lower state at a charge of 0 may have been missed. At a charge of −1 the extra electrons spread widely from each of the search's usual starting structures that settled in PBEsol, whose conduction band lies too low. So four distorted starting structures were relaxed again at a k-point where that band lies 0.13 eV higher. The lowest structure that kept those electrons localised was relaxed in r²SCAN at the usual k-point, and kept them there too.", "HSE06 often makes so wide a gap too narrow, by a few tenths of an eV or, in the widest, by over 2 eV, so levels may lie further from one edge or both than is given, and one just inside the true gap may be missed."], "on_the_method": {"known_error": "Twenty donors' levels were 0.13 eV from measured ones on average, but the eight deeper than 0.1 eV were 0.3 off and the worst 1.2."}}, "run_times": {"this_property": ["Our DFT code, r²SCAN single point (6 atoms, 108 k-points): 5 s on 4 vCPUs (AMD EPYC).", "Our DFT code, HSE06 single point with band energies (6 atoms, 64 k-points, bands at 1 k-point): 16 s on 16 vCPUs (AMD EPYC).", "Our DFT code, r²SCAN single point with band energies (6 atoms, 196 k-points, bands at 4 k-points): 5 s on 4 vCPUs (AMD EPYC).", "Our DFT code, r²SCAN DFPT Γ-point phonons, permittivity and Born charges with their ground state (6 atoms, 108 k-points, further k-points of its own for the field's response): 23 s on 4 vCPUs (AMD EPYC).", "pydefect, finite-size charge corrections, 20 runs: 2 to 3 s each on 4 vCPUs, summing to 43 s.", "Its runs, timed or not, include those on the perfect crystal, and the semilocal search for the defect's structures."]}}